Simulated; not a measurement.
{"series": "HF splitting across the bonds of organosilicate glass (SiCOH) with CH₂ as a quarter of its bridges", "what_changes": "the bond", "about": "These values are gathered from the members' own records, and the series may have further members that aren't given here. A pair of members is compared in the methods that have both. The methods disagree on it if two put it in opposite orders, each by more than any stated margin, and it's otherwise too close to tell if one is within that margin. Signs are counted likewise. A percentage is null where the mean size is within the margin. Agreement between methods doesn't show that they're right.", "quantities": [{"quantity": "the lowest top over the free gas, in eV", "methods_and_checks": ["Plane-wave PAW DFT in VASP 6.6.1, at Γ, in periodic amorphous cells with no surface, which a learned potential quenched or annealed and DFT relaxed. The learned potential PET-MAD searched the bonds, and r²SCAN+rVV10 repeated a few. The other methods are single points at its structures. A molecule H–Y splits across a bond M–X, to give M–Y and X–H. It reacts, with no second one to help it, and energies have no zero-point term. A top is a path's highest saddle, and its barrier counts from the lowest minimum found before it, inside the film. A lowest value is among the few bonds that DFT repeated, and a typical one is a mean over about three near the potential's median. Energies over the free gas include the strain of making room in a cell of fixed volume, which a surface would spare, and which can outweigh the bonds' own energies in a dense film or for a large molecule. At a metal, Y usually ends among several cations, of which M is only one and needn't be the nearest, so a film's different bonds can give much the same products. In a silicate X may have no second Si, so that the reaction there cuts no bridge between two Si. These reactions missed our thin check against measurements: the lowest energies of reaction were about 1.1 eV (530%) too low, the measured ones lay between our lowest and typical ones, and one of three orders was wrong. In small molecules all four functionals put such tops about 0.2 eV (15%) under CCSD(T)'s, so their agreement doesn't bound the error. A typical value is also unsure by about 0.2 eV (11 to 27%), from the choice of bonds. In films with a metal, a harder search moved values by up to 0.4 eV (about half their size), and a large molecule's typical ones by far more."], "members": [{"member": "Si–C", "r²SCAN+rVV10": 1.06, "r²SCAN": 1.19, "rev-vdW-DF2": 1.13, "PBE0-D3(BJ)": 1.22}, {"member": "Si–O", "r²SCAN+rVV10": 0.38, "r²SCAN": 0.52, "rev-vdW-DF2": 0.41, "PBE0-D3(BJ)": 0.53}], "agreement": {"margin": 0.1, "all methods": {"on_each_member's_sign": {"agree": 2, "disagree": 0}, "on_each_pair's_order": {"agree": 1, "disagree": 0}}, "r²SCAN against r²SCAN+rVV10": {"on_each_member's_sign": {"agree": 2, "disagree": 0}, "on_each_pair's_order": {"agree": 1, "disagree": 0}, "mean_difference": 0.135, "mean_absolute_difference_as_percent_of_the_mean_size": 18.7, "mean_absolute_difference_in_changes_between_members_as_percent_of_their_mean_size": 1.5}, "rev-vdW-DF2 against r²SCAN+rVV10": {"on_each_member's_sign": {"agree": 2, "disagree": 0}, "on_each_pair's_order": {"agree": 1, "disagree": 0}, "mean_difference": 0.05, "mean_absolute_difference_as_percent_of_the_mean_size": 6.9, "mean_absolute_difference_in_changes_between_members_as_percent_of_their_mean_size": 5.9}, "PBE0-D3(BJ) against r²SCAN+rVV10": {"on_each_member's_sign": {"agree": 2, "disagree": 0}, "on_each_pair's_order": {"agree": 1, "disagree": 0}, "mean_difference": 0.155, "mean_absolute_difference_as_percent_of_the_mean_size": 21.5, "mean_absolute_difference_in_changes_between_members_as_percent_of_their_mean_size": 1.5}}}, {"quantity": "the barrier at the bond with the lowest top, in eV", "methods_and_checks": ["Plane-wave PAW DFT in VASP 6.6.1, at Γ, in periodic amorphous cells with no surface, which a learned potential quenched or annealed and DFT relaxed. The learned potential PET-MAD searched the bonds, and r²SCAN+rVV10 repeated a few. The other methods are single points at its structures. A molecule H–Y splits across a bond M–X, to give M–Y and X–H. It reacts, with no second one to help it, and energies have no zero-point term. A top is a path's highest saddle, and its barrier counts from the lowest minimum found before it, inside the film. A lowest value is among the few bonds that DFT repeated, and a typical one is a mean over about three near the potential's median. Energies over the free gas include the strain of making room in a cell of fixed volume, which a surface would spare, and which can outweigh the bonds' own energies in a dense film or for a large molecule. At a metal, Y usually ends among several cations, of which M is only one and needn't be the nearest, so a film's different bonds can give much the same products. In a silicate X may have no second Si, so that the reaction there cuts no bridge between two Si. These reactions missed our thin check against measurements: the lowest energies of reaction were about 1.1 eV (530%) too low, the measured ones lay between our lowest and typical ones, and one of three orders was wrong. In small molecules all four functionals put such tops about 0.2 eV (15%) under CCSD(T)'s, so their agreement doesn't bound the error. A typical value is also unsure by about 0.2 eV (11 to 27%), from the choice of bonds. In films with a metal, a harder search moved values by up to 0.4 eV (about half their size), and a large molecule's typical ones by far more."], "members": [{"member": "Si–C", "r²SCAN+rVV10": 1.6, "r²SCAN": 1.6, "rev-vdW-DF2": 1.59, "PBE0-D3(BJ)": 1.68}, {"member": "Si–O", "r²SCAN+rVV10": 0.87, "r²SCAN": 0.9, "rev-vdW-DF2": 0.88, "PBE0-D3(BJ)": 0.97}], "agreement": {"margin": 0.1, "all methods": {"on_each_member's_sign": {"agree": 2, "disagree": 0}, "on_each_pair's_order": {"agree": 1, "disagree": 0}}, "r²SCAN against r²SCAN+rVV10": {"on_each_member's_sign": {"agree": 2, "disagree": 0}, "on_each_pair's_order": {"agree": 1, "disagree": 0}, "mean_difference": 0.015, "mean_absolute_difference_as_percent_of_the_mean_size": 1.2, "mean_absolute_difference_in_changes_between_members_as_percent_of_their_mean_size": 4.1}, "rev-vdW-DF2 against r²SCAN+rVV10": {"on_each_member's_sign": {"agree": 2, "disagree": 0}, "on_each_pair's_order": {"agree": 1, "disagree": 0}, "mean_difference": 0.0, "mean_absolute_difference_as_percent_of_the_mean_size": 0.8, "mean_absolute_difference_in_changes_between_members_as_percent_of_their_mean_size": 2.7}, "PBE0-D3(BJ) against r²SCAN+rVV10": {"on_each_member's_sign": {"agree": 2, "disagree": 0}, "on_each_pair's_order": {"agree": 1, "disagree": 0}, "mean_difference": 0.09, "mean_absolute_difference_as_percent_of_the_mean_size": 7.3, "mean_absolute_difference_in_changes_between_members_as_percent_of_their_mean_size": 2.7}}}, {"quantity": "the lowest energy of reaction, in eV", "methods_and_checks": ["Plane-wave PAW DFT in VASP 6.6.1, at Γ, in periodic amorphous cells with no surface, which a learned potential quenched or annealed and DFT relaxed. The learned potential PET-MAD searched the bonds, and r²SCAN+rVV10 repeated a few. The other methods are single points at its structures. A molecule H–Y splits across a bond M–X, to give M–Y and X–H. It reacts, with no second one to help it, and energies have no zero-point term. A top is a path's highest saddle, and its barrier counts from the lowest minimum found before it, inside the film. A lowest value is among the few bonds that DFT repeated, and a typical one is a mean over about three near the potential's median. Energies over the free gas include the strain of making room in a cell of fixed volume, which a surface would spare, and which can outweigh the bonds' own energies in a dense film or for a large molecule. At a metal, Y usually ends among several cations, of which M is only one and needn't be the nearest, so a film's different bonds can give much the same products. In a silicate X may have no second Si, so that the reaction there cuts no bridge between two Si. These reactions missed our thin check against measurements: the lowest energies of reaction were about 1.1 eV (530%) too low, the measured ones lay between our lowest and typical ones, and one of three orders was wrong. In small molecules all four functionals put such tops about 0.2 eV (15%) under CCSD(T)'s, so their agreement doesn't bound the error. A typical value is also unsure by about 0.2 eV (11 to 27%), from the choice of bonds. In films with a metal, a harder search moved values by up to 0.4 eV (about half their size), and a large molecule's typical ones by far more."], "members": [{"member": "Si–C", "r²SCAN+rVV10": -1.72, "r²SCAN": -1.62, "rev-vdW-DF2": -1.53, "PBE0-D3(BJ)": -1.61}, {"member": "Si–O", "r²SCAN+rVV10": -0.65, "r²SCAN": -0.51, "rev-vdW-DF2": -0.56, "PBE0-D3(BJ)": -0.49}], "agreement": {"margin": 0.1, "all methods": {"on_each_member's_sign": {"agree": 2, "disagree": 0}, "on_each_pair's_order": {"agree": 1, "disagree": 0}}, "r²SCAN against r²SCAN+rVV10": {"on_each_member's_sign": {"agree": 2, "disagree": 0}, "on_each_pair's_order": {"agree": 1, "disagree": 0}, "mean_difference": 0.12, "mean_absolute_difference_as_percent_of_the_mean_size": 10.1, "mean_absolute_difference_in_changes_between_members_as_percent_of_their_mean_size": 3.7}, "rev-vdW-DF2 against r²SCAN+rVV10": {"on_each_member's_sign": {"agree": 2, "disagree": 0}, "on_each_pair's_order": {"agree": 1, "disagree": 0}, "mean_difference": 0.14, "mean_absolute_difference_as_percent_of_the_mean_size": 11.8, "mean_absolute_difference_in_changes_between_members_as_percent_of_their_mean_size": 9.3}, "PBE0-D3(BJ) against r²SCAN+rVV10": {"on_each_member's_sign": {"agree": 2, "disagree": 0}, "on_each_pair's_order": {"agree": 1, "disagree": 0}, "mean_difference": 0.135, "mean_absolute_difference_as_percent_of_the_mean_size": 11.4, "mean_absolute_difference_in_changes_between_members_as_percent_of_their_mean_size": 4.7}}}, {"quantity": "a typical top over the free gas, in eV", "methods_and_checks": ["Plane-wave PAW DFT in VASP 6.6.1, at Γ, in periodic amorphous cells with no surface, which a learned potential quenched or annealed and DFT relaxed. The learned potential PET-MAD searched the bonds, and r²SCAN+rVV10 repeated a few. The other methods are single points at its structures. A molecule H–Y splits across a bond M–X, to give M–Y and X–H. It reacts, with no second one to help it, and energies have no zero-point term. A top is a path's highest saddle, and its barrier counts from the lowest minimum found before it, inside the film. A lowest value is among the few bonds that DFT repeated, and a typical one is a mean over about three near the potential's median. Energies over the free gas include the strain of making room in a cell of fixed volume, which a surface would spare, and which can outweigh the bonds' own energies in a dense film or for a large molecule. At a metal, Y usually ends among several cations, of which M is only one and needn't be the nearest, so a film's different bonds can give much the same products. In a silicate X may have no second Si, so that the reaction there cuts no bridge between two Si. These reactions missed our thin check against measurements: the lowest energies of reaction were about 1.1 eV (530%) too low, the measured ones lay between our lowest and typical ones, and one of three orders was wrong. In small molecules all four functionals put such tops about 0.2 eV (15%) under CCSD(T)'s, so their agreement doesn't bound the error. A typical value is also unsure by about 0.2 eV (11 to 27%), from the choice of bonds. In films with a metal, a harder search moved values by up to 0.4 eV (about half their size), and a large molecule's typical ones by far more."], "members": [{"member": "Si–C", "note": "It's over 3 bonds.", "r²SCAN+rVV10": 1.5, "r²SCAN": 1.64, "rev-vdW-DF2": 1.53, "PBE0-D3(BJ)": 1.68}, {"member": "Si–O", "note": "It's over 3 bonds.", "r²SCAN+rVV10": 1.01, "r²SCAN": 1.15, "rev-vdW-DF2": 1.03, "PBE0-D3(BJ)": 1.15}], "agreement": {"margin": 0.1, "all methods": {"on_each_member's_sign": {"agree": 2, "disagree": 0}, "on_each_pair's_order": {"agree": 1, "disagree": 0}}, "r²SCAN against r²SCAN+rVV10": {"on_each_member's_sign": {"agree": 2, "disagree": 0}, "on_each_pair's_order": {"agree": 1, "disagree": 0}, "mean_difference": 0.14, "mean_absolute_difference_as_percent_of_the_mean_size": 11.2, "mean_absolute_difference_in_changes_between_members_as_percent_of_their_mean_size": 0.0}, "rev-vdW-DF2 against r²SCAN+rVV10": {"on_each_member's_sign": {"agree": 2, "disagree": 0}, "on_each_pair's_order": {"agree": 1, "disagree": 0}, "mean_difference": 0.025, "mean_absolute_difference_as_percent_of_the_mean_size": 2.0, "mean_absolute_difference_in_changes_between_members_as_percent_of_their_mean_size": 2.0}, "PBE0-D3(BJ) against r²SCAN+rVV10": {"on_each_member's_sign": {"agree": 2, "disagree": 0}, "on_each_pair's_order": {"agree": 1, "disagree": 0}, "mean_difference": 0.16, "mean_absolute_difference_as_percent_of_the_mean_size": 12.7, "mean_absolute_difference_in_changes_between_members_as_percent_of_their_mean_size": 8.2}}}, {"quantity": "a typical barrier, in eV", "methods_and_checks": ["Plane-wave PAW DFT in VASP 6.6.1, at Γ, in periodic amorphous cells with no surface, which a learned potential quenched or annealed and DFT relaxed. The learned potential PET-MAD searched the bonds, and r²SCAN+rVV10 repeated a few. The other methods are single points at its structures. A molecule H–Y splits across a bond M–X, to give M–Y and X–H. It reacts, with no second one to help it, and energies have no zero-point term. A top is a path's highest saddle, and its barrier counts from the lowest minimum found before it, inside the film. A lowest value is among the few bonds that DFT repeated, and a typical one is a mean over about three near the potential's median. Energies over the free gas include the strain of making room in a cell of fixed volume, which a surface would spare, and which can outweigh the bonds' own energies in a dense film or for a large molecule. At a metal, Y usually ends among several cations, of which M is only one and needn't be the nearest, so a film's different bonds can give much the same products. In a silicate X may have no second Si, so that the reaction there cuts no bridge between two Si. These reactions missed our thin check against measurements: the lowest energies of reaction were about 1.1 eV (530%) too low, the measured ones lay between our lowest and typical ones, and one of three orders was wrong. In small molecules all four functionals put such tops about 0.2 eV (15%) under CCSD(T)'s, so their agreement doesn't bound the error. A typical value is also unsure by about 0.2 eV (11 to 27%), from the choice of bonds. In films with a metal, a harder search moved values by up to 0.4 eV (about half their size), and a large molecule's typical ones by far more."], "members": [{"member": "Si–C", "note": "It's over 3 bonds.", "r²SCAN+rVV10": 2.04, "r²SCAN": 2.05, "rev-vdW-DF2": 2.0, "PBE0-D3(BJ)": 2.14}, {"member": "Si–O", "note": "It's over 3 bonds.", "r²SCAN+rVV10": 1.51, "r²SCAN": 1.52, "rev-vdW-DF2": 1.46, "PBE0-D3(BJ)": 1.56}], "agreement": {"margin": 0.1, "all methods": {"on_each_member's_sign": {"agree": 2, "disagree": 0}, "on_each_pair's_order": {"agree": 1, "disagree": 0}}, "r²SCAN against r²SCAN+rVV10": {"on_each_member's_sign": {"agree": 2, "disagree": 0}, "on_each_pair's_order": {"agree": 1, "disagree": 0}, "mean_difference": 0.01, "mean_absolute_difference_as_percent_of_the_mean_size": 0.6, "mean_absolute_difference_in_changes_between_members_as_percent_of_their_mean_size": 0.0}, "rev-vdW-DF2 against r²SCAN+rVV10": {"on_each_member's_sign": {"agree": 2, "disagree": 0}, "on_each_pair's_order": {"agree": 1, "disagree": 0}, "mean_difference": -0.045, "mean_absolute_difference_as_percent_of_the_mean_size": 2.5, "mean_absolute_difference_in_changes_between_members_as_percent_of_their_mean_size": 1.9}, "PBE0-D3(BJ) against r²SCAN+rVV10": {"on_each_member's_sign": {"agree": 2, "disagree": 0}, "on_each_pair's_order": {"agree": 1, "disagree": 0}, "mean_difference": 0.075, "mean_absolute_difference_as_percent_of_the_mean_size": 4.2, "mean_absolute_difference_in_changes_between_members_as_percent_of_their_mean_size": 9.4}}}, {"quantity": "a typical energy of reaction, in eV", "methods_and_checks": ["Plane-wave PAW DFT in VASP 6.6.1, at Γ, in periodic amorphous cells with no surface, which a learned potential quenched or annealed and DFT relaxed. The learned potential PET-MAD searched the bonds, and r²SCAN+rVV10 repeated a few. The other methods are single points at its structures. A molecule H–Y splits across a bond M–X, to give M–Y and X–H. It reacts, with no second one to help it, and energies have no zero-point term. A top is a path's highest saddle, and its barrier counts from the lowest minimum found before it, inside the film. A lowest value is among the few bonds that DFT repeated, and a typical one is a mean over about three near the potential's median. Energies over the free gas include the strain of making room in a cell of fixed volume, which a surface would spare, and which can outweigh the bonds' own energies in a dense film or for a large molecule. At a metal, Y usually ends among several cations, of which M is only one and needn't be the nearest, so a film's different bonds can give much the same products. In a silicate X may have no second Si, so that the reaction there cuts no bridge between two Si. These reactions missed our thin check against measurements: the lowest energies of reaction were about 1.1 eV (530%) too low, the measured ones lay between our lowest and typical ones, and one of three orders was wrong. In small molecules all four functionals put such tops about 0.2 eV (15%) under CCSD(T)'s, so their agreement doesn't bound the error. A typical value is also unsure by about 0.2 eV (11 to 27%), from the choice of bonds. In films with a metal, a harder search moved values by up to 0.4 eV (about half their size), and a large molecule's typical ones by far more."], "members": [{"member": "Si–C", "note": "It's over 3 bonds.", "r²SCAN+rVV10": -0.76, "r²SCAN": -0.61, "rev-vdW-DF2": -0.62, "PBE0-D3(BJ)": -0.56}, {"member": "Si–O", "note": "It's over 3 bonds.", "r²SCAN+rVV10": 0.33, "r²SCAN": 0.47, "rev-vdW-DF2": 0.42, "PBE0-D3(BJ)": 0.48}], "agreement": {"margin": 0.1, "all methods": {"on_each_member's_sign": {"agree": 2, "disagree": 0}, "on_each_pair's_order": {"agree": 1, "disagree": 0}}, "r²SCAN against r²SCAN+rVV10": {"on_each_member's_sign": {"agree": 2, "disagree": 0}, "on_each_pair's_order": {"agree": 1, "disagree": 0}, "mean_difference": 0.145, "mean_absolute_difference_as_percent_of_the_mean_size": 26.6, "mean_absolute_difference_in_changes_between_members_as_percent_of_their_mean_size": 0.9}, "rev-vdW-DF2 against r²SCAN+rVV10": {"on_each_member's_sign": {"agree": 2, "disagree": 0}, "on_each_pair's_order": {"agree": 1, "disagree": 0}, "mean_difference": 0.115, "mean_absolute_difference_as_percent_of_the_mean_size": 21.1, "mean_absolute_difference_in_changes_between_members_as_percent_of_their_mean_size": 4.6}, "PBE0-D3(BJ) against r²SCAN+rVV10": {"on_each_member's_sign": {"agree": 2, "disagree": 0}, "on_each_pair's_order": {"agree": 1, "disagree": 0}, "mean_difference": 0.175, "mean_absolute_difference_as_percent_of_the_mean_size": 32.1, "mean_absolute_difference_in_changes_between_members_as_percent_of_their_mean_size": 4.6}}}]}